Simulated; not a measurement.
{"formula": "AgGaO(SO4)", "space_group": "C2/c", "property": "orbital make-up of the electronic states", "method": {"name": "r²SCAN, with Löwdin's projections of the states", "program": "our DFT code", "known_error": "In our tests on 61 crystals, our DFT code and VASP agreed within 0.05 eV on a centre and 1 point on a share nine times in ten, but another choice of orbitals often changes a share by 10 to 60% of itself, and typically moves a centre by 0.1 eV, or by 0.3 for an early metal's d and 0.7 for a metal's p."}, "notes": ["Our DFT code projects the states on free atoms' orbitals, made orthogonal by Löwdin's method, and our own script averages over energy, so counts and shares are approximate.", "A shell's centre is the mean energy of the middle 80% of its filled states, over all its element's atoms, and its marks are the means around their 10% and 90% points. Its count includes its share of the bonds, so a formally empty shell has one too.", "Energies are from the valence-band top, and states are counted down to −12 eV, or −17 for Ga 4s. A shell may have gaps between its marks, so its centre is a mean and needn't be a level. Weight in a distant band can pull a mark far out, and the centre too.", "The shares of the highest filled and the lowest empty state are means over any states that are degenerate with them. Those within 0.3 eV can differ, since a flatter band nearby can outweigh that state.", "The remaining notes are on the crystal's structure and ground state.", "r²SCAN puts Cu's and Ag's filled d levels too high, so such a compound's gap is typically 0.8 to 1.5 eV too narrow, and can close."], "caution": "Some of these results are doubtful; see the notes after them.", "values": {"filled_shells": {"Ag 4d": {"electrons_per_atom": 9.9, "centre_eV": -1.17, "lower_mark_eV": -3.0, "upper_mark_eV": -0.3}, "Ga 4s": {"electrons_per_atom": 0.5, "centre_eV": -7.28, "lower_mark_eV": -11.6, "upper_mark_eV": -3.6}, "Ga 4p": {"electrons_per_atom": 0.8, "centre_eV": -6.07, "lower_mark_eV": -10.2, "upper_mark_eV": -2.1}, "S 3p": {"electrons_per_atom": 1.2, "centre_eV": -7.86, "lower_mark_eV": -8.8, "upper_mark_eV": -4.8}, "O 2p": {"electrons_per_atom": 4.9, "centre_eV": -4.26, "lower_mark_eV": -8.5, "upper_mark_eV": -1.5}}, "shares_within_0.3_eV_of_the_valence_band_top_percent": {"Ag 4d": 64, "O 2p": 30, "Ga 4p": 1, "the rest": 4}, "shares_within_0.3_eV_of_the_conduction_band_bottom_percent": {"Ga 4s": 27, "O 2p": 5, "Ga 4p": 1, "Ag 4d": 1, "the rest": 67}, "shares_of_the_highest_filled_state_percent": {"Ag 4d": 61, "O 2p": 34, "Ga 4s": 1, "the rest": 4}, "shares_of_the_lowest_empty_state_percent": {"Ga 4s": 27, "O 2p": 3, "Ag 4d": 1, "the rest": 70}}, "structure": {"cell": {"a": 6.887, "b": 8.817, "c": 6.715, "beta": 113.78}, "sites": [["Ag", "4e", 0, 0.3317, 0.25], ["Ga", "4a", 0, 0, 0], ["S", "4e", 0, 0.6816, 0.25], ["O", "4e", 0, 0.0709, 0.25], ["O", "8f", 0.0926, 0.2205, 0.6299], ["O", "8f", 0.1667, 0.4166, 0.9059]], "relaxed_in": "r²SCAN", "starting_structure": "a calculated one from the Alexandria database"}, "ground_state": {"method": "r²SCAN", "program": "our DFT code", "energy_above_hull_meV_per_atom": 73, "magnetic_order": "none"}, "notes_on_the_results": {"notes": ["What a shell has below the lowest energy that is counted, as in the 2s bands of N, O and F, is left out, so its count can be short. That limit may run through a band here, so the marks and centres of Ga 4p may depend on it.", "The rest of the states lies in shells that aren't named, such as most elements' outer s, or in no orbital, as between the atoms. At the conduction-band bottom it is so large that the named shells are a poor description. Most metals' empty p shells aren't projected on, so their neighbours' counts and shares take in part of that weight."]}, "run_times": {"this_property": ["Our DFT code, r²SCAN single point with density of states (16 atoms, 100 k-points, 1,089-point k-mesh for the density of states): 31 s on 16 vCPUs (Intel Xeon)."]}}